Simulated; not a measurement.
{"material": "amorphous SiO₂/largely crystalline HfO₂ with an oxide layer of 50% Gd and 50% P", "family": "dipole layers between amorphous silica and largely crystalline hafnia", "design": {"dopant": "P", "codopant": "Gd", "share": 50}, "added_cations_1e14_per_cm2": {"Gd": 3.63, "P": 3.63}, "method": "Learned potentials made this structure. NEP89 quenched the two films, and PET-MAD relaxed them, and then, with every mass set to 25 u, melted the middle of the stack at 5000 K, held it at 3200 K for 4.5 ps, cooled it to 1400 K in 9 ps and then to 100 K, and relaxed it. r²SCAN in VASP at 420 eV (PAW, Γ point, dipole correction) then relaxed it for up to 12 steps, towards 0.12 eV/Å. Atoms tagged 0 stayed where the potentials put them, and those tagged 2 moved as one body. A threshold shift is the vacuum step of a blank, which is the same stack with a layer of HfO₂, less this stack's. The learned potential is poor for open 4f shells, so it melted Y in place of Gd, and only the DFT relaxation tells the two apart. There Gd is trivalent, with its 4f electrons held in the core, so their levels are left out of the gap. In trials with P alone, no chain of bonds joined the silica to the hafnia in 3 of 16 cells. The shift of such a cell is that of two separate faces with the oxide between them, and not of a bonded gate stack. Our DFT code has no PAW file of Eu, Gd or Yb with 4f in the core, so VASP calculated these cells. The undoped ones are our DFT code's.", "check_against_measurements": "This method missed its check: for six elements, differences between mean shifts were 0.32 V off, where 0.25 was allowed and predicting no change gives 0.44. That supports a large change's direction, and not its size. The other quantities are unchecked. Measured with Gd alone, in other stacks: about −0.35 V from a cap of unknown dose, though +0.11 V without the gate's silicon overlayer (Caraveo-Frescas et al., Applied Physics Letters, 2012). No measured shift was compared for P.", "limits": "There is no silicon channel, gate metal or fixed charge, and the layer was put at the interface by hand. The potentials have no explicit long-range electrostatics. PET-MAD's energies favour large dipoles more than r²SCAN's do, so it probably exaggerates differences between layers. The slab's free faces can set its gap. The melt's height is fixed by an assumed volume for each oxide, which the added thickness mostly repeats.", "note": "This is one small glass. Its step scatters from glass to glass by 0.6 to 1.2 V, depending on the layer, so only the mean of many is a prediction. A state's shares are of its weight inside VASP's PAW spheres, and another division would give other shares.", "zero_of_the_shifts": "The blank only adds HfO₂ to HfO₂, which should shift nothing, yet its vacuum step lies 0.26 ± 0.05 V from that of the stack with no layer, for an unknown cause. So the zero of these shifts is unsure by about that much, and those from the blank were mostly more negative than the measured ones.", "threshold_shift_of_all_cells_V": {"mean": -0.364, "standard_error": 0.089, "cells": 127, "mean_from_the_stack_with_no_layer": -0.092}, "r2SCAN": {"vacuum_step_hafnia_less_silica_eV": -2.474, "slab_gap_eV": 3.495, "highest_filled_state_shares": {"O": 0.97, "Si": 0.01, "Hf": 0.0, "P": 0.0, "Gd": 0.02}, "lowest_empty_state_shares": {"O": 0.15, "Si": 0.0, "Hf": 0.85, "P": 0.0, "Gd": 0.0}, "threshold_shift_V": 0.886, "largest_force_left_eV_per_angstrom": 0.191, "dopants": {"Gd": {"effective_coordination_number": 5.28, "oxygen_bond_angstrom": 2.29, "share_of_its_oxygens_on_Si": 0.3, "share_of_its_oxygens_on_Hf": 0.4}, "P": {"effective_coordination_number": 3.94, "oxygen_bond_angstrom": 1.538, "share_of_its_oxygens_on_Si": 0.0, "share_of_its_oxygens_on_Hf": 0.47}}, "Si_O_Si_bridges": 44, "oxygens_on_one_Si": 8, "O_O_bonds": 0}, "structure_from_the_learned_potentials": {"cell_angstrom": [10.5, 10.5, 30.0], "elements": "O Si O O Si O O O O O O O Si Si O O Si Si O O Si O O O O O O Si Si O Si Si O Si Si Si O Si O O O Si Si O O O O O Si Si O O Si Si O O O O O O Si O O O O Si O O O O Si O O O O Hf O O Hf O O O O O O O Hf O O O O O O Hf O O O O Hf O O O Hf Hf O O Hf Hf O O O O O O O O Hf O Hf O Hf Hf O Hf O Hf O Hf O Hf Hf O Hf O O Hf O Hf Hf O O Hf O Hf O O P O O O Gd O P O P O Gd Gd O O P O O Gd O O O O", "tags": "111010100010011100000100100111111011000101011111000100100001010010110010122222112211112221212122112212111122211111121222122221212111212122211211111111111111111111111111", "positions_angstrom": [[3.163, 4.612, 13.12], [1.777, 8.006, 11.825], [10.374, 1.697, 10.758], [10.174, 3.996, 5.288], [4.859, 1.856, 11.516], [6.128, 1.006, 5.766], [5.88, 1.345, 10.387], [4.032, 7.667, 8.389], [0.287, 7.834, 7.604], [8.171, 8.088, 7.954], [5.302, 2.736, 12.808], [9.475, 1.37, 5.679], [5.433, 10.312, 6.66], [3.079, 3.796, 9.534], [9.8, 8.648, 9.931], [8.805, 10.434, 11.682], [9.619, 8.668, 8.354], [2.504, 10.096, 6.922], [2.319, 4.42, 5.666], [2.261, 8.677, 6.12], [0.765, 8.012, 6.06], [6.893, 7.14, 9.995], [1.303, 0.606, 6.549], [10.314, 9.224, 5.449], [8.414, 7.918, 12.044], [5.412, 8.695, 6.343], [7.575, 3.194, 5.59], [2.184, 5.018, 11.971], [4.486, 9.336, 11.907], [3.94, 2.799, 10.514], [6.948, 7.315, 11.631], [8.775, 1.395, 10.955], [10.014, 4.207, 9.923], [4.936, 7.294, 7.085], [4.774, 2.102, 17.834], [0.539, 3.125, 10.539], [6.409, 2.52, 7.892], [6.594, 1.3, 8.954], [6.242, 6.45, 7.532], [1.692, 2.965, 9.404], [8.523, 5.543, 8.512], [9.468, 8.987, 11.482], [10.264, 0.127, 6.333], [8.135, 1.225, 9.452], [2.83, 5.125, 10.458], [4.402, 0.432, 12.262], [6.847, 5.869, 12.264], [5.811, 8.434, 12.144], [9.132, 2.937, 5.996], [0.816, 5.0, 5.92], [6.099, 10.469, 8.143], [2.1, 7.937, 10.252], [6.217, 2.586, 6.267], [9.75, 4.507, 8.386], [1.579, 6.499, 12.388], [9.269, 3.171, 7.601], [0.504, 5.069, 7.518], [4.152, 6.164, 6.209], [0.719, 6.55, 5.356], [4.292, 9.324, 10.318], [3.755, 4.588, 6.439], [3.322, 10.115, 16.067], [2.544, 9.824, 8.514], [3.454, 4.271, 8.003], [0.44, 8.83, 12.19], [7.463, 6.754, 8.525], [4.529, 3.388, 16.889], [8.1, 2.544, 11.816], [3.888, 0.28, 6.519], [4.923, 3.544, 5.941], [3.23, 8.65, 9.35], [9.679, 10.195, 7.796], [8.774, 1.185, 16.32], [2.754, 2.375, 22.692], [0.028, 2.366, 22.887], [4.158, 7.616, 23.182], [2.786, 0.618, 24.643], [8.038, 0.618, 24.643], [5.706, 4.871, 18.024], [2.025, 0.11, 20.11], [0.022, 5.863, 22.891], [8.032, 4.117, 24.658], [6.604, 4.399, 21.073], [3.577, 3.969, 20.995], [8.422, 2.494, 19.441], [5.736, 6.26, 16.62], [9.405, 4.113, 23.182], [2.782, 4.115, 24.652], [0.347, 0.612, 24.702], [5.716, 2.774, 19.052], [2.746, 5.861, 22.695], [1.688, 7.524, 20.284], [7.995, 5.861, 22.697], [3.042, 5.905, 20.485], [8.005, 2.377, 22.696], [0.029, 9.361, 22.883], [6.72, 0.338, 20.591], [3.419, 1.569, 18.534], [1.496, 2.366, 24.274], [8.035, 7.614, 24.648], [7.376, 5.514, 18.802], [5.594, 7.621, 24.712], [5.126, 9.316, 20.562], [6.927, 2.526, 20.762], [8.323, 10.135, 18.41], [6.783, 8.022, 20.418], [4.158, 4.117, 23.182], [6.747, 2.369, 24.279], [5.275, 9.366, 22.89], [1.3, 5.263, 19.18], [0.993, 2.615, 20.021], [4.793, 7.475, 14.648], [4.277, 5.736, 19.017], [9.337, 4.664, 20.861], [4.234, 0.684, 21.146], [0.344, 7.614, 24.707], [10.224, 3.84, 19.302], [5.598, 0.617, 24.704], [9.41, 7.612, 23.179], [5.591, 4.117, 24.711], [7.608, 1.453, 17.768], [4.164, 0.619, 23.178], [2.783, 7.614, 24.649], [6.742, 5.866, 24.282], [5.279, 2.37, 22.889], [0.999, 7.109, 18.358], [5.271, 5.869, 22.896], [8.223, 9.502, 20.312], [2.752, 9.365, 22.694], [0.797, 9.282, 20.806], [7.74, 6.044, 20.604], [0.511, 9.15, 18.698], [1.495, 9.362, 24.274], [9.717, 0.162, 21.034], [8.004, 9.364, 22.695], [2.825, 2.097, 20.505], [0.341, 4.113, 24.708], [9.415, 0.614, 23.177], [6.745, 9.366, 24.276], [9.394, 7.828, 20.986], [9.47, 6.957, 18.039], [1.491, 5.861, 24.278], [4.156, 7.587, 21.126], [2.621, 9.972, 18.184], [2.422, 1.646, 14.808], [8.717, 3.64, 14.809], [9.453, 6.889, 16.481], [3.464, 5.689, 15.615], [5.755, 1.021, 17.173], [8.534, 5.7, 16.059], [9.864, 9.98, 16.727], [7.356, 3.58, 16.925], [8.645, 4.083, 16.234], [8.936, 8.148, 15.854], [2.067, 0.394, 15.56], [9.81, 3.871, 17.223], [7.198, 3.979, 13.085], [2.67, 7.862, 15.164], [2.439, 8.048, 17.366], [4.38, 9.416, 18.824], [4.935, 6.111, 15.307], [1.32, 0.691, 16.927], [5.602, 4.925, 14.571], [3.898, 3.39, 14.57], [1.162, 9.812, 14.92], [1.054, 3.839, 11.896], [3.104, 8.649, 12.619], [0.469, 6.685, 16.192]]}, "structure_after_r2SCAN": {"cell_angstrom": [10.5, 10.5, 30.0], "elements": "O Si O O Si O O O O O O O Si Si O O Si Si O O Si O O O O O O Si Si O Si Si O Si Si Si O Si O O O Si Si O O O O O Si Si O O Si Si O O O O O O Si O O O O Si O O O O Si O O O O Hf O O Hf O O O O O O O Hf O O O O O O Hf O O O O Hf O O O Hf Hf O O Hf Hf O O O O O O O O Hf O Hf O Hf Hf O Hf O Hf O Hf O Hf Hf O Hf O O Hf O Hf Hf O O Hf O Hf O O P O O O Gd O P O P O Gd Gd O O P O O Gd O O O O", "tags": "111010100010011100000100100111111011000101011111000100100001010010110010122222112211112221212122112212111122211111121222122221212111212122211211111111111111111111111111", "positions_angstrom": [[3.161, 4.597, 13.256], [1.822, 7.995, 11.841], [10.42, 1.691, 10.732], [10.174, 3.996, 5.288], [4.894, 1.842, 11.51], [6.128, 1.006, 5.766], [5.907, 1.33, 10.39], [4.032, 7.667, 8.389], [0.287, 7.834, 7.604], [8.171, 8.088, 7.954], [5.381, 2.727, 12.781], [9.475, 1.37, 5.679], [5.433, 10.312, 6.66], [3.12, 3.801, 9.542], [9.829, 8.61, 9.928], [8.859, 10.402, 11.648], [9.619, 8.668, 8.354], [2.504, 10.096, 6.922], [2.319, 4.42, 5.666], [2.261, 8.677, 6.12], [0.765, 8.012, 6.06], [6.896, 7.124, 10.003], [1.303, 0.606, 6.549], [10.314, 9.224, 5.449], [8.443, 7.884, 12.036], [5.412, 8.695, 6.343], [7.575, 3.194, 5.59], [2.249, 4.993, 12.033], [4.534, 9.33, 11.896], [3.962, 2.774, 10.518], [6.97, 7.289, 11.633], [8.828, 1.346, 10.893], [10.032, 4.213, 9.929], [4.936, 7.294, 7.085], [5.206, 1.7, 17.734], [0.565, 3.134, 10.536], [6.409, 2.52, 7.892], [6.594, 1.3, 8.954], [6.242, 6.45, 7.532], [1.724, 2.995, 9.416], [8.523, 5.543, 8.512], [9.503, 8.946, 11.471], [10.264, 0.127, 6.333], [8.147, 1.191, 9.417], [2.923, 5.104, 10.534], [4.454, 0.422, 12.278], [6.869, 5.846, 12.284], [5.848, 8.421, 12.142], [9.132, 2.937, 5.996], [0.816, 5.0, 5.92], [6.099, 10.469, 8.143], [2.132, 7.918, 10.272], [6.217, 2.586, 6.267], [9.75, 4.507, 8.386], [1.688, 6.5, 12.476], [9.269, 3.171, 7.601], [0.504, 5.069, 7.518], [4.152, 6.164, 6.209], [0.719, 6.55, 5.356], [4.295, 9.341, 10.317], [3.755, 4.588, 6.439], [3.676, 9.825, 16.028], [2.544, 9.824, 8.514], [3.454, 4.271, 8.003], [0.467, 8.789, 12.201], [7.463, 6.754, 8.525], [4.923, 3.022, 16.847], [8.145, 2.498, 11.741], [3.888, 0.28, 6.519], [4.923, 3.544, 5.941], [3.237, 8.652, 9.348], [9.679, 10.195, 7.796], [9.187, 0.853, 16.216], [3.203, 1.942, 22.57], [0.477, 1.934, 22.765], [4.607, 7.183, 23.06], [3.235, 0.185, 24.521], [8.487, 0.186, 24.521], [6.132, 4.483, 17.896], [2.438, -0.279, 20.031], [0.471, 5.43, 22.769], [8.481, 3.684, 24.536], [7.079, 3.956, 20.995], [3.994, 3.55, 20.895], [8.872, 2.099, 19.32], [6.088, 6.016, 16.637], [9.854, 3.68, 23.06], [3.231, 3.682, 24.53], [0.796, 0.179, 24.58], [6.183, 2.346, 18.948], [3.195, 5.428, 22.573], [2.149, 7.139, 20.155], [8.444, 5.428, 22.575], [3.454, 5.48, 20.367], [8.454, 1.944, 22.574], [0.478, 8.928, 22.761], [7.176, -0.093, 20.513], [3.871, 1.15, 18.462], [1.945, 1.933, 24.152], [8.484, 7.181, 24.526], [7.803, 5.047, 18.719], [6.043, 7.188, 24.59], [5.573, 8.88, 20.449], [7.383, 2.099, 20.645], [8.713, 9.785, 18.316], [7.245, 7.607, 20.282], [4.607, 3.684, 23.06], [7.196, 1.936, 24.157], [5.724, 8.933, 22.768], [1.706, 4.894, 19.058], [1.448, 2.23, 19.872], [5.004, 7.176, 14.663], [4.738, 5.283, 18.97], [9.802, 4.251, 20.733], [4.675, 0.246, 21.037], [0.793, 7.182, 24.585], [10.661, 3.428, 19.17], [6.047, 0.184, 24.582], [9.859, 7.179, 23.057], [6.04, 3.684, 24.589], [8.011, 1.089, 17.652], [4.613, 0.186, 23.056], [3.232, 7.181, 24.527], [7.191, 5.434, 24.16], [5.728, 1.937, 22.767], [1.361, 6.746, 18.275], [5.72, 5.436, 22.774], [8.669, 9.091, 20.192], [3.202, 8.932, 22.572], [1.236, 8.872, 20.709], [8.188, 5.614, 20.496], [0.862, 8.748, 18.676], [1.944, 8.929, 24.152], [10.136, -0.255, 20.947], [8.454, 8.932, 22.573], [3.258, 1.673, 20.398], [0.79, 3.68, 24.586], [9.864, 0.181, 23.055], [7.194, 8.933, 24.154], [9.839, 7.397, 20.893], [9.838, 6.591, 17.958], [1.94, 5.428, 24.156], [4.604, 7.159, 21.021], [3.032, 9.576, 18.097], [2.693, 1.359, 14.819], [9.09, 3.339, 14.679], [9.769, 6.521, 16.4], [3.771, 5.395, 15.764], [6.176, 0.632, 17.046], [8.866, 5.322, 16.008], [10.237, 9.595, 16.61], [7.752, 3.193, 16.807], [9.038, 3.708, 16.117], [9.208, 7.759, 15.789], [2.413, 0.088, 15.555], [10.213, 3.508, 17.092], [7.362, 3.93, 13.063], [2.833, 7.445, 14.974], [2.724, 7.716, 17.231], [4.766, 8.978, 18.747], [5.208, 5.862, 15.387], [1.682, 0.335, 16.938], [5.834, 4.673, 14.638], [4.019, 3.22, 14.582], [1.502, 9.516, 14.896], [1.084, 3.853, 11.903], [3.176, 8.609, 12.621], [0.776, 6.334, 16.073]]}, "run_times": ["melt and quench of 2 cells with the learned potential PET-MAD, 64 runs (168 atoms): 2,026 to 5,715 s each on 4 vCPUs (AMD EPYC, Intel Xeon).", "r²SCAN relaxation in VASP, 127 runs (168 atoms): 1,042 to 12,945 s each on 16 vCPUs (AMD EPYC, Intel Xeon).", "HSE06 single point in VASP, 4 runs (168 atoms): 2,112 to 3,821 s each on 16 vCPUs (AMD EPYC)."]}